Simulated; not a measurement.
{"formula": "LaAu", "space_group": "Cmcm", "property": "shifts of the vibrations at Γ with pressure", "method": {"name": "harmonic modes at Γ, from force constants by perturbation theory in r²SCAN, in cells with 2% less and more volume, with the shape and atoms relaxed", "program": "The DFT code, with our own scripts for the modes and their slopes", "known_error": "In our only test on a metal, Sb, the slope was nearly twice the measured one, while in 14 insulators without moments, half of 62 measured slopes, all under 10 cm⁻¹ per GPa, were met within 0.4."}, "notes": ["A Grüneisen parameter is −d ln ν/d ln V, and a slope is that times the frequency over the bulk modulus, both at zero pressure and 0 K.", "In our tests, two codes' Grüneisen parameters differed by up to 0.15 for lines above 170 cm⁻¹, and mostly by up to 0.4 for those from 90 to 150, and none under 90 was compared. For a line near 90 cm⁻¹ that pressure softens fast, they were −5.9 and −4.4.", "In our tests on 20 non-magnetic metals in r²SCAN, 1.5 times the k-points along each axis changed the highest line's Grüneisen parameter by 3% or less in 18, and by 10 and 14% in the other two.", "The k-points can move a metal's low modes far: in our tests a denser mesh raised one by half in one metal, and made a large imaginary one real in another.", "The values leave out spin–orbit coupling."], "caution": "Some of these results are doubtful; see the notes after them.", "values": {"highest_mode_slope_cm-1_per_GPa": 3.1, "highest_mode_gruneisen_parameter": 1.8, "least_gruneisen_parameter_of_modes_from_50_cm-1": 1.1, "modes": [{"frequency_cm-1": 60, "symmetry": "B1g", "allowed_in": "Raman", "gruneisen_parameter": 1.1, "slope_cm-1_per_GPa": 0.9, "kinetic_energy_and_motion": "Au 82%, La 18%"}, {"frequency_cm-1": 65, "symmetry": "B3g", "allowed_in": "Raman", "gruneisen_parameter": 1.2, "slope_cm-1_per_GPa": 1.1, "kinetic_energy_and_motion": "Au 77%, La 23%"}, {"frequency_cm-1": 68, "symmetry": "Ag", "allowed_in": "Raman", "gruneisen_parameter": 1.6, "slope_cm-1_per_GPa": 1.6, "kinetic_energy_and_motion": "Au 95%"}, {"frequency_cm-1": 75, "symmetry": "B1g", "allowed_in": "Raman", "gruneisen_parameter": 2.8, "slope_cm-1_per_GPa": 3.0, "kinetic_energy_and_motion": "La 82%, Au 18%"}, {"frequency_cm-1": 85, "symmetry": "B2u", "allowed_in": "infrared", "gruneisen_parameter": 3.0, "slope_cm-1_per_GPa": 3.7, "kinetic_energy_and_motion": "La 59%, Au 41%"}, {"frequency_cm-1": 97, "symmetry": "B1u", "allowed_in": "infrared", "gruneisen_parameter": 2.2, "slope_cm-1_per_GPa": 3.1, "kinetic_energy_and_motion": "La 59%, Au 41%"}, {"frequency_cm-1": 101, "symmetry": "B3u", "allowed_in": "infrared", "gruneisen_parameter": 2.1, "slope_cm-1_per_GPa": 3.0, "kinetic_energy_and_motion": "La 59%, Au 41%"}, {"frequency_cm-1": 111, "symmetry": "B3g", "allowed_in": "Raman", "gruneisen_parameter": 2.3, "slope_cm-1_per_GPa": 3.7, "kinetic_energy_and_motion": "La 77%, Au 23%"}, {"frequency_cm-1": 121, "symmetry": "Ag", "allowed_in": "Raman", "gruneisen_parameter": 1.8, "slope_cm-1_per_GPa": 3.1, "kinetic_energy_and_motion": "La 95%"}], "bulk_modulus_GPa": 70, "percent_change_of_axes_for_1_percent_of_volume": {"a": 0.42, "b": 0.31, "c": 0.26}}, "structure": {"cell": {"a": 3.992, "b": 11.548, "c": 4.811}, "sites": [["La", "4c", 0, 0.1349, 0.25], ["Au", "4c", 0, 0.4127, 0.25]], "relaxed_in": "r²SCAN", "starting_structure": "a calculated one from the Materials Project"}, "ground_state": {"method": "r²SCAN", "program": "dft", "energy_above_hull_meV_per_atom": 0, "magnetic_order": "none"}, "notes_on_the_results": {"notes": ["If it's really a metal, free electrons largely hide the infrared lines.", "A separate calculation of its harmonic spectrum, by frozen waves, found no imaginary mode at its own wavevectors."]}, "run_times": {"this_property": ["r²SCAN relaxation in a fixed cell, 6 runs (4 atoms, 1,920 k-points): from 12 s (1 step) to 20 s (3 steps) on 16 vCPUs (AMD EPYC), summing to 89 s.", "r²SCAN DFPT Γ-point phonons with their ground state, 3 runs (4 atoms, 1,920 k-points): 4.5 to 5.5 min each on 16 vCPUs (AMD EPYC), summing to 15 min.", "Together these used 4.5 vCPU-hours."]}}